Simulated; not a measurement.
{"formula": "CaZrO3", "space_group": "R-3c", "property": "relaxed structure and formation energy", "method": {"name": "r²SCAN", "program": "dft", "known_error": "On oxides and halides in our tests, it missed measured formation enthalpies by 0.07 eV per atom and volumes by 1% on average. Its competing phases and elements may have used one too. Put on one zero, their energies agreed within 0.13 meV per atom in nine of ten, but about one magnetic run in fifty ended in another state."}, "notes": ["A learned potential took the relaxation's first steps, and DFT finished it. No distortion of lower symmetry was looked for, except any that an order of spins or orbitals brings, so the crystal may be unstable against one.", "The hull is built from a list of measured and predicted phases of these elements, in the same method. Most of those were relaxed by a learned potential and then loosely by DFT, which in a few left the potential's cell as it was.", "In our tests the cohesive energies of 22 transition metals missed by 0.4 eV per atom on average, and a compound carries its elements' errors in proportion.", "The formation energy is relative to fcc Ca, ω-Zr (lower in r²SCAN than its usual form) and O₂ molecules.", "The gap in r²SCAN is typically 20 to 30% too narrow, by our tests."], "values": {"formation_energy_eV_per_atom": -3.559, "energy_above_hull_meV_per_atom": 35, "cohesive_energy_eV_per_atom": 6.82, "band_gap_eV": 4.47, "gap_is_direct": true, "least_direct_gap_eV": 4.47, "density_g_per_cm3": 4.53, "volume_Å3_per_atom": 13.16, "magnetic_order": "none", "dimensions_of_bonding": 3, "is_polar": false, "nearest_neighbours_Å": {"Zr–O": 2.09, "Ca–O": 2.3}, "neighbours": {"Ca": "9 O (3 at 2.30 and 6 at 2.91 Å) [3 more O at 3.41 Å]", "Zr": "6 O at 2.09 Å [ZrO₆ octahedron]", "O": "2 Zr at 2.09 Å and 3 Ca (1 at 2.30 and 2 at 2.91 Å)"}, "shortest_distances_of_other_pairs_Å": {"Ca–Zr": 3.49}, "lowest_mixture_of_other_formulas": [{"formula": "Ca2ZrO4", "space_group": "Pbam", "share_of_atoms": 0.583, "formation_energy_eV_per_atom": -3.494, "structure_is_by_analogy": true}, {"formula": "Ca2Zr7O16", "space_group": "R-3", "share_of_atoms": 0.417, "formation_energy_eV_per_atom": -3.687, "structure_is_by_analogy": true}], "energy_above_that_mixture_meV_per_atom": 15}, "measured": ["Measured on CaZrO3 (perovskite type, Pnma): density 4.621 g/cm³ (X-ray cell volume).", "Measured on CaZrO3 (Pnma): formation enthalpy -1767 kJ/mol (298 K, Kubaschewski's thermochemical tables).", "Measured on CaZrO3 (Pnma): formation enthalpy -1776 kJ/mol, or -3.682 eV/atom (powder, 298.15 K, hydrofluoric acid solution calorimetry).", "Measured on CaZrO3 (Pnma): formation enthalpy -1765.2 kJ/mol (298 K).", "Measured on CaZrO3 (Pm-3m): volume 12.99 Å³/atom (diffraction)."], "structure": {"cell": {"a": 5.706, "c": 13.996}, "sites": [["Ca", "6a", 0, 0, 0.25], ["Zr", "6b", 0, 0, 0], ["O", "18e", 0.4031, 0, 0.25]], "relaxed_in": "r²SCAN", "before_relaxation": {"source": "a calculated one from the Open Quantum Materials Database", "space_group": "R-3c", "cell": {"a": 5.723, "c": 14}, "sites": [["Ca", "6a", 0, 0, 0.25], ["Zr", "6b", 0, 0, 0], ["O", "18e", 0.3986, 0, 0.25]]}}, "notes_on_the_results": {"notes": ["Through its 9 O, Ca shares faces with 2 Zr, edges with 6 Ca and 6 Zr, and corners with 6 Ca. Through its 6 O, Zr shares faces with 2 Ca, edges with 6 Ca, and corners with 6 Zr (Zr–O–Zr 149°).", "The crystal lies 35 meV per atom above another structure of this formula, a measured one (COD 1532747) in space group Pnma. That structure has a formation energy of −3.595 eV per atom and 12.9 Å³ per atom, and is listed with 20 atoms in its primitive cell. On its own mesh of k-points, that structure's gap is 4.6 eV in r²SCAN.", "No moments survive from a start with parallel spins.", "The band gap is direct, at Γ."]}, "run_times": {"relaxation_and_ground_state": ["The learned potential PET-MAD, first guess at the structure, which DFT may not use (10 atoms): 20 s on 4 vCPUs (AMD EPYC).", "r²SCAN single point, 2 runs (10 atoms): 9 s (7×7×7 k-mesh) and 12 s (4×4×4 k-mesh, spin-polarised) on 4 vCPUs (AMD EPYC).", "r²SCAN relaxation (10 atoms, 4×4×4 k-mesh, 5 steps): 9 s on 4 vCPUs (AMD EPYC).", "r²SCAN single point with band energies, 2 runs (10 atoms, 4×4×4 k-mesh): 6 s (bands at 3 k-points) and 11 s (bands at 60 k-points) on 4 vCPUs (AMD EPYC).", "Together these used 4.5 vCPU-minutes."]}}